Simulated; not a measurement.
{"formula": "Pb2ZrTiO6", "space_group": "R3m", "property": "point defect", "of": {"defect": "Fe on Ti's site"}, "method": {"name": "r²SCAN supercell at one k-point, searched from several starting structures in PBEsol, relaxed in VASP, given its energies by single points in our DFT code, corrected for its size, and set against HSE06's band edges, with VASP's changes of energy in a larger supercell of 130 atoms", "program": "VASP 6.6.1 for the supercells' structures, with our DFT code for their energies, our DFT code for the band edges and the permittivity, and pydefect 0.10.1 for the correction", "known_error": "Twenty-nine levels of Ti to Cu, nearly all in tetrahedral semiconductors, were 0.2 eV from measured ones on average, but both in gaps of over 3.5 eV were 0.8 too high; formation energies were 0.5 eV off for Schottky and Frenkel pairs, nearly all in halides, and a like calculation of neutral oxygen vacancies was 0.8 eV off; those tests had no larger supercell. This method failed a later check on 3d metals on a host atom's site, though it would have passed without the cases in Ge. It missed 8 of 35 measured levels, and we allowed at most a fifth. With each missed one put at a band edge, it was off by 19% of the gap on average, and a guess of mid-gap by 23%. That leaves out 10 more, which it hadn't been run for. Of the 19 in hosts other than Ge it missed 1, and was off by 10%, against that guess's 24%. All those tests but the oxygen vacancies' had VASP's energies for the supercells, and not our DFT code's. The cells weren't relaxed again in our DFT code, which would usually change the energies only slightly. A capture's relaxation and emission peak are more sensitive to that."}, "notes": ["Charges from +2 to −4 were calculated, in a supercell of 60 atoms whose images lie 10.0 Å apart. There, at one mean-value k-point, away from Γ, VASP relaxed 55 defect structures with PBEsol, and then, with r²SCAN, the best at each charge that the defect held. A relaxation stops, often at its first step in the second functional, once it is predicted to gain under 4 meV more in the first or 8 meV in the second, and that gain is counted. One that runs out of steps may have up to 50 meV left. The size correction (after Kumagai and Oba) uses a static permittivity of 30 to 171 by axis.", "Only the nearest neighbours are listed, so longer bonds may be left out. In such a compound of Pb and Ti, HSE06's gap may be too wide as well as too narrow, and the levels' depths err with it. The edges' error also passes into the formation energies of charged states, and of those with a shallow or localised carrier.", "The remaining notes are on the crystal's structure and ground state.", "In a wide-gap oxide of Ti, V, Nb, Ta, Mo or W, the gap in r²SCAN is typically 0 to 15% below the measured edge of absorption, by our tests."], "caution": "Some of these results are doubtful; see the notes after them.", "values": {"host_band_gap_eV": 3.88, "stable_charges": [1, -1, -2], "further_charges_may_be_stable": true, "transition_levels": [{"charges": "+1/-1", "above_valence_band_eV": 1.01, "below_conduction_band_eV": 2.88}, {"charges": "-1/-2", "above_valence_band_eV": 3.06, "below_conduction_band_eV": 0.82}], "formation_energy_with_fermi_level_at_valence_band_top_eV": {"+1": -0.07, "0": 0.99, "-1": 1.94, "-2": 5.0, "-3": 8.96}, "formation_energy_with_fermi_level_in_mid_gap_eV": 0.0, "growth_for_these_energies": {"favours_the_defect": "most", "chemical_potentials_from_elements_at_0_K_eV": {"Fe": -2.57, "Ti": -8.03}, "in_equilibrium_with": ["the phases into which the crystal would decompose, in its place", "O₂ gas at 1000 K and 1 bar", "solid PbO from the Materials Project", "solid PbTiO₃ from the Materials Project", "solid Fe₂O₃ from the Materials Project"]}, "unpaired_electrons": {"+1": 3, "-1": 5, "-2": 4}, "capture_of_a_carrier": {"charge_before": 1, "captures": "electron", "zero_phonon_line_eV": 2.82, "relaxation_energy_eV": 1.01, "mean_phonon_energy_meV": 73, "huang_rhys_factor": null, "classical_barrier_to_nonradiative_capture_eV": null, "emission_peak_if_radiative_eV": 1.81, "emission_width_at_300_K_eV": 0.68}}, "structure": {"cell": {"a": 5.735, "c": 14.245}, "sites": [["Pb", "3a", 0, 0, 0], ["Pb", "3a", 0, 0, 0.4975], ["Zr", "3a", 0, 0, 0.7296], ["Ti", "3a", 0, 0, 0.2297], ["O", "9b", 0.1667, 0.8333, 0.2936], ["O", "9b", 0.1768, 0.8232, 0.7987]], "relaxed_in": "r²SCAN", "starting_structure": "a calculated one from the Materials Project"}, "ground_state": {"method": "r²SCAN", "program": "our DFT code", "energy_above_hull_meV_per_atom": 31, "magnetic_order": "none"}, "notes_on_the_results": {"notes": ["Aligned by the mean electrostatic potential, HSE06's valence-band top lies 0.43 eV below r²SCAN's, and its conduction-band bottom 0.46 eV above r²SCAN's, whose gap is 2.99 eV with the supercell's settings. These values leave out spin–orbit coupling, which narrows the ground state's gap by 0.04 eV. Unless it is said below, a deep level stays put while those edges move, so its depth changes by that edge's shift.", "The formation energies and levels are from single points in our DFT code with r²SCAN, at the same k-point, on the structures that VASP relaxed: the perfect cell's and the defect's at charges of +1, 0, −1, −2, −3 and −4. The elements' energies are our DFT code's too, as the chemical potentials are. The structures, the spins, the orbitals that decide which states count, the changes in the larger supercell and the relaxation that follows a capture are VASP's. So are r²SCAN's own gap and band edges above, and the energy by which the perfect crystal traps a carrier, which therefore compares only roughly with the energies here. Any other structure's energy is VASP's, plus the two codes' difference at the nearest of those charges.", "With r²SCAN, VASP also relaxed the states that are stable or nearly so in a larger supercell, of 130 atoms whose images lie 12.8 Å apart, and corrected them likewise. That changed their energies by +0.01 eV at +1, +0.03 eV at 0, +0.01 eV at −1, +0.05 eV at −2 and −0.12 eV at −3. The results include those changes, while the structures, the relaxation that follows a capture and any other state's energy are the first cell's. Counting from the valence-band top, the first cell alone gave (+1/−1) at 1.01 eV; (−1/−2) at 3.02 eV.", "The level (+1/−1) takes more than one electron at once, but there the charge 0 lies 0.06 eV higher, so near that a negative U isn't shown.", "At a charge of −2, with four unpaired electrons and 89% of the atoms' spin on one Fe, it has 6 O at 2.01 to 2.16 Å, where Ti had 6 O at 1.89 to 2.09 Å. At a charge of −1, with five unpaired electrons and 85% of the atoms' spin on one Fe, it has 6 O at 1.94 to 2.14 Å, where Ti had 6 O at 1.89 to 2.09 Å. At a charge of +1, with three unpaired electrons and 84% of the atoms' spin on one Fe, it has 6 O at 1.78 to 1.96 Å, where Ti had 6 O at 1.89 to 2.09 Å.", "These energies put the crystal 31 meV per atom above its competing phases of other formulas, so it is taken as level with them, which narrows the chemical potentials' range or fixes them.", "At a charge of +1 the defect can capture an electron from the conduction-band bottom, which frees 2.82 eV. The atoms then move, by 9.9 amu^½ Å in mass-weighted distance, and give 1.01 eV to phonons, so the emission peaks at 1.81 eV. Of that relaxation, 0.28 eV is the correction for the cell's size, mostly for the ions' polarisation beyond it. The motion and its forces are only those within the cell. By the forces that set off that motion, the phonons' mean energy is 73 meV. That makes the band 0.64 eV wide at half its height in the cold, and 0.68 eV at 300 K. The classical barrier to capture and the Huang–Rhys factor are too sensitive to the small forces that were left on the initial structure to be given. Any error in HSE06's gap passes into these energies. This capture is at the level (+1/0), 1.06 eV above the valence-band top and 2.82 eV below the conduction-band bottom. That isn't among the levels above, since the state at a charge of 0 misses being stable by 0.06 eV where it comes nearest. In that state, with four unpaired electrons and 86% of the atoms' spin on one Fe, it has 6 O at 1.83 to 2.14 Å, where Ti had 6 O at 1.89 to 2.09 Å. Stiff modes rule the phonons' mean energy, and far softer ones the atoms' motion, so a Huang–Rhys factor made from that energy couldn't be trusted. This isn't the light of a transition within Fe's own d or f shells, which wasn't calculated. The electron is taken from its band's edge, though by this method it first traps itself in this crystal, by 0.39 eV, which would lower the zero-phonon line by as much. In our tests in GaN, this method's emission peaks were 0.15 to 0.9 eV too low.", "Where Fe has a partly filled d or f shell, its levels are less sure, since r²SCAN misplaces such a shell. At a charge of −4 a state with four unpaired electrons lay lowest in PBEsol, but had some of its charge in a band. So the one that was kept, with no unpaired electrons, may be an excited state, and that charge more stable than it seems.", "With the Fermi level at the valence-band top, the formation energy is 14.17 eV at a charge of −4. By these runs that charge is never stable, and in a larger cell the defect may not keep it.", "O₂ is taken as no richer than at 1000 K and 1 bar, and all else is at 0 K. With the Fermi level less than 0.07 eV above the valence-band top, or less than 1.95 eV below the conduction-band bottom, its energy is below zero, so it would form until it had pushed the Fermi level back.", "The remaining notes are on the crystal's structure and ground state.", "Another structure of this formula, one from the Materials Project in space group P4mm, lies 10 meV per atom below the crystal."]}, "run_times": {"this_property": ["Our DFT code, r²SCAN single point, 8 runs: from 6 s (10 atoms, 4×4×4 k-mesh) to 48 s (60 atoms, 1 k-point, spin-polarised, charged cell) on 4 vCPUs, summing to 4.2 min.", "Our DFT code, HSE06 single point with band energies (10 atoms, 50 k-points, bands at 3 k-points): 34 s on 16 vCPUs (AMD EPYC).", "Our DFT code, r²SCAN single point with band energies (10 atoms, 5×5×5 k-mesh, bands at 4 k-points): 7 s on 4 vCPUs (AMD EPYC).", "Our DFT code, r²SCAN DFPT Γ-point phonons, permittivity and Born charges with their ground state (10 atoms, 4×4×4 k-mesh, further k-points of its own for the field's response): 17 s on 16 vCPUs (AMD EPYC).", "Our DFT code, r²SCAN DFPT Γ-point phonons with their ground state (10 atoms, 320 k-points): 36 s on 16 vCPUs (AMD EPYC).", "pydefect, finite-size charge corrections, 56 runs: 2 to 4 s each on 4 vCPUs, summing to 2.2 min.", "Its runs, timed or not, include those on the perfect crystal, and any on an element, but not those behind its hull of competing phases."]}}